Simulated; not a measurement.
{"formula": "UOBr", "space_group": "R-3m", "property": "altermagnetism and spin splitting", "method": {"name": "r²SCAN+rVV10", "program": "dft", "known_error": "Its classing of a given order agreed with a second analysis for all 137 antiferromagnets in our tests, so it is as sure as the calculated order and structure."}, "notes": ["These values belong to the calculated collinear order, which may well not be the real one, and another order would have others.", "In the calculated order, spins are opposed in all of the U–U pairs at 3.75 Å and in none at 3.89 Å. The real crystal's pattern can be another.", "The values leave out spin–orbit coupling.", "The remaining notes are on the crystal's structure and ground state.", "A partly filled 5f shell has several states in r²SCAN, and a calculation can end in one that is up to 0.1 eV per atom above the lowest, with another gap and another ranking of the magnetic orders.", "The moments on uranium are the spins alone, without the orbital moment, which opposes the spin and is usually as large or larger. The real moments on uranium, and their order, may be quite different, or they may vanish.", "r²SCAN+rVV10 can give a metal moments that are too large, or that the real one lacks, and can choose the wrong order."], "caution": "The crystal's structure or ground state is in some doubt; see the notes after the results.", "values": {"is_altermagnet": false, "largest_spin_moment_within_a_sphere_μB": 2.15}, "structure": {"cell": {"a": 3.891, "c": 30.765}, "sites": [["U", "6c", 0, 0, 0.2155], ["O", "6c", 0, 0, 0.1361], ["Br", "6c", 0, 0, 0.3846]], "relaxed_in": "r²SCAN+rVV10", "starting_structure": "a calculated one, made by putting other elements into a structure from the Materials Project or the Crystallography Open Database and relaxing it with the learned potential PET-OMat"}, "ground_state": {"method": "r²SCAN+rVV10", "program": "dft", "energy_above_hull_meV_per_atom": 25, "magnetic_order": "antiferromagnetic"}, "notes_on_the_results": {"notes": ["It isn't an altermagnet, since an inversion takes one spin's atoms to the other's, which makes the two spins' bands the same at every k-point. None of the orders that were searched is one.", "The remaining notes are on the crystal's structure and ground state.", "The crystal lies 25 meV per atom above another structure of this formula, one built by analogy with a form of PuOBr, in space group P4/nmm.", "r²SCAN puts the filled 5f levels of uranium too high and the empty ones too low, which can close a gap. Such salts are usually insulators, so the real crystal may well have a gap.", "Spin–orbit coupling takes the ground state's density of states at the Fermi level from 0.05 to 0.22 per eV per atom."]}}